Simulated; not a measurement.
{"formula": "Sr2YSe3", "space_group": "P-3m1", "property": "electric field gradients and quadrupole couplings", "method": {"name": "r²SCAN+rVV10", "program": "dft", "known_error": "In our tests on 74 crystals, 83 quadrupole couplings of various elements lay typically 10% from the measured ones, and within 25% four times in five, though small ones can be far off."}, "notes": ["The gradients are for atoms at rest. Vzz is the tensor's principal value of largest size. A coupling is the size of eQVzz/h, for the isotope's tabulated quadrupole moment Q (Stone, IAEA, INDC(NDS)-0833, 2021). A site's number counts its element's sites in the structure's order."], "caution": "Some of these results are doubtful; see the notes after them.", "values": {"sites": {"Sr": {"Vzz_1e21_V_per_m2": -0.96, "asymmetry": 0.0, "Vzz_axis": "along c", "isotope": "87Sr", "quadrupole_coupling_size_MHz": 7.08, "highest_NQR_line_MHz": 1.18}, "Y": {"Vzz_1e21_V_per_m2": 0.48, "asymmetry": 0.0}, "Se1": {"Vzz_1e21_V_per_m2": 2.71, "asymmetry": 0.0}, "Se2": {"Vzz_1e21_V_per_m2": -1.65, "asymmetry": 0.0}}}, "structure": {"cell": {"a": 4.247, "c": 10.604}, "sites": [["Sr", "2d", "1/3", "2/3", 0.3273], ["Y", "1a", 0, 0, 0], ["Se", "1b", 0, 0, 0.5], ["Se", "2d", "1/3", "2/3", 0.8493]], "relaxed_in": "r²SCAN+rVV10", "starting_structure": "a calculated one from the Open Quantum Materials Database"}, "ground_state": {"method": "r²SCAN+rVV10", "program": "dft", "energy_above_hull_meV_per_atom": 24, "magnetic_order": "none"}, "notes_on_the_results": {"notes": ["At Y, Se1 and Se2, a coarser mesh of k-points may change the gradient by up to a quarter, or by 0.04 × 10²¹ V/m² where it is small."]}, "run_times": {"this_property": ["r²SCAN+rVV10 single point with electric field gradients, 2 runs (6 atoms): 10 s (1,125 k-points) and 14 s (2,888 k-points) on 16 vCPUs (AMD EPYC)."]}}